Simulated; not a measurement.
{"formula": "Mg3PdAu2", "space_group": "P4/mmm", "property": "relaxed structure and formation energy", "method": {"name": "r²SCAN", "program": "dft", "known_error": "On alloys and other crystals with few anions or none in our tests, it missed measured formation enthalpies by 0.05 eV per atom and volumes by 1.5% on average. Its competing phases and elements may have used any of our builds. Put on one zero, their energies agreed within 0.13 meV per atom in nine of ten, but about one magnetic run in fifty ended in another state."}, "notes": ["A learned potential took the relaxation's first steps, and DFT finished it. No distortion of lower symmetry was looked for, except any that an order of spins or orbitals brings, so the crystal may be unstable against one.", "The values with spin–orbit coupling rest on a further run, with no atom moved. All the others leave it out.", "The hull is built from a list of measured and predicted phases of these elements, in the same method. Most of those were relaxed by a learned potential and then loosely by DFT, which in a few left the potential's cell as it was.", "In our tests the cohesive energies of 22 transition metals missed by 0.4 eV per atom on average, and a compound carries its elements' errors in proportion.", "The states at the Fermi level are averaged over about 0.1 eV.", "A label such as Mg1 counts that element's sites, in the structure's order.", "The formation energy is relative to hcp Mg, fcc Pd (ferromagnetic in r²SCAN, unlike the real metal; the moments lower that metal by about 10 meV per Pd atom) and fcc Au.", "Our list of phases has no other structure of this formula, so none was compared."], "structure": {"cell": {"a": 3.21, "c": 9.844}, "sites": [["Mg", "1a", 0, 0, 0], ["Mg", "2g", 0, 0, 0.3424], ["Pd", "1d", 0.5, 0.5, 0.5], ["Au", "2h", 0.5, 0.5, 0.1727]], "relaxed_in": "r²SCAN", "before_relaxation": {"source": "a calculated one from the Open Quantum Materials Database", "space_group": "P4/mmm", "cell": {"a": 3.252, "c": 9.846}, "sites": [["Mg", "1a", 0, 0, 0], ["Mg", "2g", 0, 0, 0.3427], ["Pd", "1d", 0.5, 0.5, 0.5], ["Au", "2h", 0.5, 0.5, 0.1731]]}}, "values": {"formation_energy_eV_per_atom": -0.649, "energy_above_hull_meV_per_atom": 2, "cohesive_energy_eV_per_atom": 3.33, "band_gap_eV": 0.0, "states_at_fermi_level_per_eV_per_atom": 0.3, "unenhanced_sommerfeld_coefficient_mJ_per_K2_per_mol_of_atoms": 0.7, "density_g_per_cm3": 9.39, "volume_Å3_per_atom": 16.9, "magnetic_order": "none", "formation_energy_with_spin_orbit_eV_per_atom": -0.652, "band_gap_with_spin_orbit_eV": 0.0, "states_at_fermi_level_with_spin_orbit_per_eV_per_atom": 0.3, "dimensions_of_bonding": 3, "is_polar": false, "nearest_neighbours_Å": {"Mg–Pd": 2.75, "Mg–Au": 2.82}, "neighbours": {"Mg1": "8 Au at 2.84 Å and 4 Mg at 3.21 Å", "Mg2": "4 Pd at 2.75 Å, 4 Au at 2.82 Å and 5 Mg (1 at 3.10 and 4 at 3.21 Å)", "Pd": "8 Mg at 2.75 Å, 4 Pd at 3.21 Å and 2 Au at 3.22 Å", "Au": "8 Mg (4 at 2.82 and 4 at 2.84 Å), 4 Au at 3.21 Å and 1 Pd at 3.22 Å"}, "lowest_mixture_of_other_formulas": [{"formula": "Mg4PdAu3", "space_group": "R-3m", "share_of_atoms": 0.667, "formation_energy_eV_per_atom": -0.642, "structure_is_from": "Alexandria"}, {"formula": "Mg2PdAu", "space_group": "Fm-3m", "share_of_atoms": 0.333, "formation_energy_eV_per_atom": -0.668, "structure_is_from": "the Materials Project"}], "energy_above_that_mixture_meV_per_atom": 2}, "notes_on_the_results": {"notes": ["The relaxed crystal is itself among the listed phases, one from OQMD.", "No lower state came from starting with parallel or opposed spins."]}, "run_times": {"relaxation_and_ground_state": ["The learned potential PET-MAD, first guess at the structure, which DFT may not use (6 atoms): 15 s on 4 vCPUs (AMD EPYC).", "r²SCAN single point, 12 runs: from 6 s (6 atoms, 324 k-points, light settings) to 25 s (12 atoms, 200 k-points, spin-polarised, light settings) on 4 vCPUs (AMD EPYC), summing to 2.5 min.", "r²SCAN relaxation (6 atoms, 384 k-points, 6 steps): 14 s on 4 vCPUs (AMD EPYC).", "r²SCAN relaxation (6 atoms, 864 k-points, 4 steps): 9 s on 16 vCPUs (AMD EPYC).", "r²SCAN single point with band energies (6 atoms, 432 k-points, bands at 211 k-points): 17 s on 4 vCPUs (AMD EPYC).", "r²SCAN single point with density of states (6 atoms, 243 k-points, 1,944-point k-mesh for the density of states): 10 s on 4 vCPUs (AMD EPYC).", "r²SCAN+SOC single point with density of states (6 atoms, 243 k-points, 1,944-point k-mesh for the density of states): 14 s on 16 vCPUs (AMD EPYC).", "Together these used 20 vCPU-minutes."]}}